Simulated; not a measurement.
{"formula": "Tl2PbZnBr6", "space_group": "P1", "property": "relaxed structure and formation energy", "method": {"name": "r²SCAN+rVV10", "program": "dft"}, "notes": ["A learned potential took the relaxation's first steps, and DFT finished it. No distortion of lower symmetry was looked for, except any that an order of spins or orbitals brings, so the crystal may be unstable against one.", "The values with spin–orbit coupling rest on a further run, with no atom moved. All the others leave it out. In our tests on four compounds of Pb, formation energies lay 0.12 eV per atom below measured enthalpies on average without the coupling, and 0.03 below with it.", "The hull is built from a list of measured and predicted phases of these elements, in the same method. Most of those were relaxed by a learned potential and then loosely by DFT, which in a few left the potential's cell as it was.", "Without spin–orbit coupling, which lowers free atoms of Tl, Pb, Bi and Po, the cohesive energy is too high.", "A label such as Tl1 counts that element's sites, in the structure's order.", "The formation energy is relative to hcp Tl, fcc Pb, hcp Zn and solid Br₂.", "Our list of phases has no other structure of this formula, so none was compared.", "Without spin–orbit coupling, the gap in r²SCAN+rVV10 of a halide of Tl or Pb is typically about 10% too narrow.", "With spin–orbit coupling a gap in r²SCAN+rVV10 is usually too narrow, so it needn't be nearer the real one than the gap without."], "caution": "Some of these results are doubtful; see the notes after them.", "values": {"formation_energy_eV_per_atom": -0.962, "energy_above_hull_meV_per_atom": 58, "cohesive_energy_eV_per_atom": 2.8, "band_gap_eV": 3.38, "gap_is_direct": false, "least_direct_gap_eV": 3.53, "density_g_per_cm3": 5.61, "volume_Å3_per_atom": 34.33, "magnetic_order": "none", "formation_energy_with_spin_orbit_eV_per_atom": -0.9, "band_gap_with_spin_orbit_eV": 3.03, "least_direct_gap_with_spin_orbit_eV": 3.17, "dimensions_of_bonding": 3, "is_polar": true, "nearest_neighbours_Å": {"Zn–Br": 2.38, "Pb–Br": 2.8, "Tl–Br": 3.22}, "neighbours": {"Tl1": "7 Br at 3.25 to 3.66 Å and 1 Zn at 3.61 Å [1 more Br at 4.20 Å]", "Tl2": "7 Br at 3.22 to 3.60 Å", "Pb": "6 Br at 2.80 to 3.36 Å [PbBr₆ octahedron, uneven bonds, angles 74 to 99°]", "Zn": "4 Br at 2.38 to 2.42 Å [ZnBr₄ tetrahedron]", "Br1, Br4 and Br6": "1 Zn at 2.38 to 2.42 Å, 2 Tl at 3.22 to 3.52 Å and 1 Pb at 3.06 to 3.23 Å", "Br2": "1 Pb at 2.80 Å and 2 Tl at 3.24 and 3.25 Å", "Br3": "1 Zn at 2.40 Å, 3 Tl (1 at 3.30, 1 at 3.45 and 1 at 3.66 Å) and 1 Pb at 3.36 Å", "Br5": "1 Pb at 2.81 Å and 3 Tl (1 at 3.37, 1 at 3.48 and 1 at 3.60 Å)"}, "lowest_mixture_of_other_formulas": [{"formula": "Tl2ZnBr4", "space_group": "P2_1/m", "share_of_atoms": 0.525, "formation_energy_eV_per_atom": -0.998, "structure_is_by_analogy": true}, {"formula": "TlPb2Br5", "space_group": "P2_1/c", "share_of_atoms": 0.4, "formation_energy_eV_per_atom": -1.051, "structure_is_from": "the Materials Project"}, {"formula": "ZnBr2", "space_group": "I4_1/acd", "share_of_atoms": 0.075, "formation_energy_eV_per_atom": -1.011, "structure_is_from": "the Materials Project"}], "energy_above_that_mixture_meV_per_atom": 58}, "structure": {"cell": {"a": 6.843, "b": 7.758, "c": 8.189, "alpha": 106.3, "beta": 101.97, "gamma": 116.72}, "sites": [["Tl", "1a", 0, 0, 0], ["Tl", "1a", 0.1788, 0.4967, 0.6367], ["Pb", "1a", 0.6266, 0.7897, 0.3635], ["Zn", "1a", 0.6699, 0.2553, 0.9937], ["Br", "1a", 0.0583, 0.4882, 0.2323], ["Br", "1a", 0.1049, 1.0394, 0.4188], ["Br", "1a", 0.458, 0.9469, 0.0485], ["Br", "1a", 0.4658, 0.4356, 0.9831], ["Br", "1a", 0.7005, 0.5842, 0.5803], ["Br", "1a", 0.7279, 0.1508, 0.7096]], "relaxed_in": "r²SCAN+rVV10", "before_relaxation": {"source": "a calculated one from the Alexandria database", "space_group": "P1", "cell": {"a": 7.189, "b": 8.242, "c": 8.297, "alpha": 108.47, "beta": 101.81, "gamma": 115.38}, "sites": [["Tl", "1a", 0, 0, 0], ["Tl", "1a", 0.1704, 0.4418, 0.6404], ["Pb", "1a", 0.5736, 0.7734, 0.3594], ["Zn", "1a", 0.6492, 0.2314, 0.9975], ["Br", "1a", 0.0228, 0.447, 0.2422], ["Br", "1a", 0.0248, 0.98, 0.3963], ["Br", "1a", 0.4369, 0.9248, 0.0235], ["Br", "1a", 0.4435, 0.4024, 0.9997], ["Br", "1a", 0.646, 0.592, 0.5834], ["Br", "1a", 0.7063, 0.1526, 0.7071]]}}, "notes_on_the_results": {"notes": ["The crystal's relaxation moved far from the starting structure.", "Through its 7 Br, Tl1 shares a face with 1 Zn, edges with 4 Tl, 3 Pb and 1 Zn, and corners with 2 Tl and 1 Pb. Through its 7 Br, Tl2 shares edges with 4 Tl and 3 Pb, and corners with 2 Tl, 1 Pb and 4 Zn. Through its 6 Br, Pb shares edges with 6 Tl, and corners with 2 Tl and 4 Zn. Through its 4 Br, Zn shares a face with 1 Tl, an edge with 1 Tl, and corners with 4 Tl and 4 Pb.", "No moments survive from a start with parallel spins.", "The band gap is indirect, from the zone-boundary point k = (0, 0, 0.5) to the zone-boundary point k = (0.5, 0, −0.5). The least direct gap lies at the zone-boundary point k = (0.5, 0, −0.5). Here k is in the reciprocal axes of the conventional cell."], "on_the_method": {"known_error": "On compounds with a large volume per atom in our tests, it missed measured formation enthalpies by 0.06 eV per atom and volumes by 1.7% on average. Its competing phases and elements may have used any of our builds. Put on one zero, their energies agreed within 0.13 meV per atom in nine of ten, but about one magnetic run in fifty ended in another state."}}, "run_times": {"relaxation_and_ground_state": ["The learned potential PET-MAD, first guess at the structure, which DFT may not use (10 atoms): 11 s on 4 vCPUs (Intel Xeon).", "r²SCAN+rVV10 single point (10 atoms, 36 k-points, spin-polarised): 9 s on 16 vCPUs (Intel Xeon).", "r²SCAN+rVV10 single point (10 atoms, 18 k-points): 15 s on 4 vCPUs (Intel Xeon).", "r²SCAN+rVV10 relaxation, 3 runs (10 atoms): from 5 s (36 k-points, 2 steps) to 19 s (36 k-points, 10 steps) on 16 vCPUs, summing to 41 s.", "r²SCAN+rVV10 single point with band energies, 3 runs (10 atoms, 36 k-points): from 7 s (bands at 30 k-points) to 29 s (bands at 125 k-points) on 16 vCPUs (Intel Xeon), summing to 48 s.", "r²SCAN+rVV10+SOC single point with band energies, 2 runs (10 atoms, 18 k-points): 16 s (bands at 11 k-points) and 24 s (with a search for the band edges over many further k-points) on 16 vCPUs (Intel Xeon).", "Together these used 39 vCPU-minutes."]}}